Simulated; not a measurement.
{"formula": "Tl2NpCl4F2", "space_group": "C2/m", "property": "electric field gradients and quadrupole couplings", "method": {"name": "r²SCAN+rVV10", "program": "dft", "known_error": "In our tests on 74 crystals, none a known magnet or with a U, 83 quadrupole couplings lay typically 10% from the measured ones, but small ones can be far off, and in four salts with nearly degenerate d orbitals Fe's Mössbauer splittings were mostly 1.6 to 3 times too large."}, "notes": ["The gradients are for atoms at rest. Vzz is the tensor's principal value of largest size. A coupling is the size of eQVzz/h, for the isotope's tabulated quadrupole moment Q (Stone, IAEA, INDC(NDS)-0833, 2021).", "Spin–orbit coupling is left out, which can move the gradients at and beside Tl and Np. In our tests it moved some heavy elements' by next to nothing, and Bi's in Bi₂Se₃ by over half.", "We haven't compared a gradient at Tl with measurement, so the known error doesn't cover it.", "The gradients are those of the magnetic state, whose order, uneven filling of the orbitals or slight distortion can give a site a gradient or an asymmetry that the structure's symmetry forbids. Where it makes a site's atoms differ, the largest is given. An NQR line leaves out the hyperfine field of that order, which would split it.", "The remaining notes are on the crystal's structure and ground state.", "A partly filled 5f shell has several states in r²SCAN, and a calculation can end in one that is up to 0.1 eV per atom above the lowest, with another gap and another ranking of the magnetic orders.", "The ground state's moments on neptunium are the spins alone, without the orbital moments that spin–orbit coupling brings. The real moments on neptunium, and their order, may be quite different, or they may vanish.", "r²SCAN puts the filled 5f levels of neptunium too high and the empty ones too low, so the real gap may be much wider than r²SCAN's, as it was by 1.5 to 2 eV in our tests of three dioxides.", "With spin–orbit coupling a gap in r²SCAN+rVV10 is usually too narrow, so it needn't be nearer the real one than the gap without.", "r²SCAN+rVV10 can choose the wrong magnetic order, or give one to a crystal that really has none."], "caution": "Some of these results are doubtful; see the notes after them.", "values": {"sites": {"Tl": {"Vzz_1e21_V_per_m2": 3.09, "asymmetry": 0.25}, "Np": {"Vzz_1e21_V_per_m2": null}, "Cl": {"Vzz_1e21_V_per_m2": 4.31, "asymmetry": 0.99, "isotope": "35Cl", "quadrupole_coupling_size_MHz": 8.51, "highest_NQR_line_MHz": 4.9}, "F": {"Vzz_1e21_V_per_m2": 4.33, "asymmetry": 0.25}}}, "structure": {"cell": {"a": 11.213, "b": 7.406, "c": 5.5, "beta": 99.08}, "sites": [["Tl", "4i", 0.3343, 0, 0.685], ["Np", "2a", 0, 0, 0], ["Cl", "8j", 0.1098, 0.2578, 0.7862], ["F", "4i", 0.1441, 0, 0.2915]], "relaxed_in": "r²SCAN+rVV10", "starting_structure": "a calculated one from the Alexandria database"}, "ground_state": {"method": "r²SCAN+rVV10", "program": "dft", "energy_above_hull_meV_per_atom": 30, "magnetic_order": "ferromagnetic", "kind_of_order_is_decided_in_this_method": false}, "notes_on_the_results": {"notes": ["In 10²¹ V/m², Vzz comes out as −38.1 (asymmetry 0.15) at Np. That isn't given as a value, since the f shell may be partly filled, and this calculation can't be relied on for which of its orbitals are filled.", "By Löwdin's projections, Cl's p orbital along the axis of Vzz holds 1.72 electrons, and the two across it 1.82 each on average. These counts move charge from anions to cations, so they compare only between sites with like neighbours, and to about 0.03 electron. In our tests an imbalance of under 0.2 electron followed the gradient poorly.", "Where the asymmetry is near 1, Vzz's sign and axis say little.", "The remaining notes are on the crystal's structure and ground state.", "The magnetic order is undecided, since the lowest states are too close to rank with confidence.", "The gap depends on the order: in r²SCAN+rVV10 and on the same k-points, another state, with opposed spins and no net moment, has a gap that is 0.08 eV wider."]}, "run_times": {"this_property": ["r²SCAN+rVV10 single point with electric field gradients (9 atoms, 256 k-points, spin-polarised): 62 s on 16 vCPUs (Intel Xeon).", "r²SCAN+rVV10 single point (9 atoms, 256 k-points, spin-polarised): 86 s on 16 vCPUs (Intel Xeon).", "Together these used 39 vCPU-minutes."]}}